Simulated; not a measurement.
{"formula": "Sc4P3S", "space_group": "Cmmm", "property": "surface energy and work function", "of": {"face": "(1 1 0)", "termination": "half a plane of PS, with 2 Sc at 1.55 Å beneath it as cut"}, "method": {"name": "r²SCAN on a slab", "program": "dft", "known_error": "In our r²SCAN tests, work functions were 0.2 eV too low on average and up to 0.7 (37 faces of 16 crystals), and five elements' mean surface energies within 21% of measurement; compounds' are untested."}, "notes": ["The surface stress is rough: in our test on one face of a metal, it went from 0.8 to 1.9 N/m with the mesh and the thickness.", "The cut leaves half of one plane on each side, and a face that ends in a whole plane can have very different values.", "The cut breaks 12.4 Sc–P (2.64 to 2.65 Å) and 12.4 Sc–S (2.67 Å) bonds per nm², for the two new faces together.", "The slab is bare and stoichiometric. A learned potential (PET-OMat) chose its cut and starting positions, from which r²SCAN relaxed it. A reconstruction may have been missed, and no other thickness was tried."], "values": {"surface_energy_J_per_m2": 1.72, "work_function_eV": 4.98, "tensile_surface_stress_averaged_over_directions_N_per_m": -0.6, "outer_atoms_move_out_from_slab_middle_A": {"S": -0.1, "P": -0.06}}, "structure": {"cell": {"a": 7.488, "b": 10.579, "c": 3.741}, "sites": [["Sc", "4g", 0.2553, 0, 0], ["Sc", "4j", 0, 0.252, 0.5], ["P", "2c", 0.5, 0, 0.5], ["P", "4e", 0.25, 0.25, 0], ["S", "2d", 0, 0, 0.5]], "relaxed_in": "r²SCAN", "starting_structure": "a calculated one from the Alexandria database", "slab": {"atoms": 48, "thickness_A": 18.3, "surface_cell": {"a": 6.48, "b": 7.48, "gamma": 90.0}}}, "ground_state": {"method": "r²SCAN", "program": "dft", "energy_above_hull_meV_per_atom": 2, "magnetic_order": "none"}, "run_times": {"this_property": ["The learned potential PET-OMat, first guess at the structure, which DFT may not use (8 atoms): 13 s on 4 vCPUs (AMD EPYC).", "The learned potential PET-OMat, screening and relaxations of candidate slabs, 3 runs (at most 112 atoms): from 17 s (1 face) to 93 s (13 faces) on 16 vCPUs (AMD EPYC), summing to 2.4 min.", "r²SCAN relaxation in a fixed cell, 3 runs (cell with vacuum, 4 steps): from 25 s (24 atoms, 50 k-points) to 35 s (48 atoms, 30 k-points) on 16 vCPUs, summing to 87 s.", "r²SCAN single point, 6 runs: from 14 s (16 atoms, 792 k-points) to 1.9 min (48 atoms, 72 k-points, cell with vacuum) on 16 vCPUs, summing to 4.3 min.", "Together these used 2.2 vCPU-hours.", "These runs were for 3 cuts of its faces together."]}}